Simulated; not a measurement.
{"formula": "Sr2Mg3ZnGe4", "space_group": "P-4m2", "property": "relaxed structure and formation energy", "method": {"name": "r²SCAN", "program": "dft", "known_error": "On alloys and other crystals with few anions or none in our tests, it missed measured formation enthalpies by 0.05 eV per atom and volumes by 1.5% on average. Its competing phases and elements may have used any of our builds. Put on one zero, their energies agreed within 0.13 meV per atom in nine of ten, but about one magnetic run in fifty ended in another state."}, "notes": ["A learned potential took the relaxation's first steps, and DFT finished it. No distortion of lower symmetry was looked for, except any that an order of spins or orbitals brings, so the crystal may be unstable against one.", "The hull is built from a list of measured and predicted phases of these elements, in the same method. Most of those were relaxed by a learned potential and then loosely by DFT, which in a few left the potential's cell as it was.", "The states at the Fermi level are averaged over about 0.1 eV.", "A label such as Mg1 counts that element's sites, in the structure's order.", "Our list of phases has no other structure of this formula, so none was compared."], "structure": {"cell": {"a": 4.482, "c": 11.214}, "sites": [["Sr", "2g", 0, 0.5, 0.2474], ["Mg", "1a", 0, 0, 0], ["Mg", "2g", 0, 0.5, 0.6337], ["Zn", "1b", 0.5, 0.5, 0], ["Ge", "1c", 0.5, 0.5, 0.5], ["Ge", "1d", 0, 0, 0.5], ["Ge", "2g", 0, 0.5, 0.8668]], "relaxed_in": "r²SCAN", "before_relaxation": {"source": "a calculated one from the Alexandria database", "space_group": "P-4m2", "cell": {"a": 4.503, "c": 11.355}, "sites": [["Sr", "2g", 0, 0.5, 0.2461], ["Mg", "1a", 0, 0, 0], ["Mg", "2g", 0, 0.5, 0.635], ["Zn", "1b", 0.5, 0.5, 0], ["Ge", "1c", 0.5, 0.5, 0.5], ["Ge", "1d", 0, 0, 0.5], ["Ge", "2g", 0, 0.5, 0.8668]]}}, "values": {"formation_energy_eV_per_atom": -0.441, "energy_above_hull_meV_per_atom": 73, "cohesive_energy_eV_per_atom": 3.01, "band_gap_eV": 0.0, "states_at_fermi_level_per_eV_per_atom": 0.19, "unenhanced_sommerfeld_coefficient_mJ_per_K2_per_mol_of_atoms": 0.45, "density_g_per_cm3": 4.45, "volume_Å3_per_atom": 22.53, "magnetic_order": "none", "dimensions_of_bonding": 3, "is_polar": false, "nearest_neighbours_Å": {"Mg–Ge": 2.61, "Zn–Ge": 2.69, "Sr–Ge": 3.42}, "neighbours": {"Sr": "8 Ge (4 at 3.42 and 4 at 3.61 Å), 6 Mg (4 at 3.44 and 2 at 3.57 Å) and 2 Zn at 3.57 Å [1 more Ge at 4.27 Å]", "Mg1": "4 Ge at 2.69 Å, 4 Zn at 3.17 Å and 4 Sr at 3.57 Å", "Mg2": "5 Ge (1 at 2.61 and 4 at 2.70 Å) and 4 Sr at 3.44 Å", "Zn": "4 Ge at 2.69 Å, 4 Mg at 3.17 Å and 4 Sr at 3.57 Å", "Ge1 and Ge2": "4 Mg at 2.70 Å, 4 Ge at 3.17 Å and 4 Sr at 3.61 Å [distorted cuboctahedron]", "Ge3": "3 Mg (1 at 2.61 and 2 at 2.69 Å), 2 Zn at 2.69 Å and 4 Sr at 3.42 Å"}, "lowest_mixture_of_other_formulas": [{"formula": "Sr3Zn2Ge4", "space_group": "C2/m", "share_of_atoms": 0.45, "formation_energy_eV_per_atom": -0.615, "structure_is_from": "Alexandria"}, {"formula": "SrMg4Ge3", "space_group": "P4/mmm", "share_of_atoms": 0.4, "formation_energy_eV_per_atom": -0.461, "structure_is_by_analogy": true}, {"formula": "Mg2Ge", "space_group": "Fm-3m", "share_of_atoms": 0.15, "formation_energy_eV_per_atom": -0.351, "structure_is_from": "the Materials Project"}], "energy_above_that_mixture_meV_per_atom": 73}, "notes_on_the_results": {"notes": ["The formation energy is relative to fcc Sr (ferromagnetic in r²SCAN, unlike the real metal; the moments lower that metal by about 8 meV per Sr atom), hcp Mg, hcp Zn and diamond Ge.", "No moments survive from a start with parallel spins.", "It has no gap, as the valence and conduction bands overlap, by at least 0.68 eV."]}, "run_times": {"relaxation_and_ground_state": ["The learned potential PET-MAD, first guess at the structure, which DFT may not use (10 atoms): 13 s on 4 vCPUs (AMD EPYC).", "r²SCAN single point, 4 runs (10 atoms): from 11 s (36 k-points, spin-polarised) to 18 s (384 k-points) on 4 vCPUs (AMD EPYC), summing to 56 s.", "r²SCAN relaxation (10 atoms, 192 k-points, 5 steps): 11 s on 16 vCPUs (AMD EPYC).", "r²SCAN single point with band energies, 2 runs (10 atoms, 196 k-points): 13 s (bands at 121 k-points) and 16 s (bands at 334 k-points) on 16 vCPUs (AMD EPYC).", "r²SCAN single point with band energies, 2 runs (10 atoms, 196 k-points): 19 s (bands at 29 k-points) and 19 s (bands at 17 k-points) on 4 vCPUs (AMD EPYC).", "Together these used 18 vCPU-minutes."]}}